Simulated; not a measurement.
{"formula": "YPd2Al5", "space_group": "Immm", "property": "relaxed structure and formation energy", "method": {"name": "r²SCAN", "program": "dft", "known_error": "On alloys and other crystals with few anions or none in our tests, it missed measured formation enthalpies by 0.05 eV per atom and volumes by 1.5% on average. Its competing phases and elements may have used any of our builds. Put on one zero, their energies agreed within 0.13 meV per atom in nine of ten, but about one magnetic run in fifty ended in another state."}, "notes": ["A learned potential took the relaxation's first steps, and DFT finished it. No distortion of lower symmetry was looked for, except any that an order of spins or orbitals brings, so the crystal may be unstable against one.", "The hull is built from a list of measured and predicted phases of these elements, in the same method. Most of those were relaxed by a learned potential and then loosely by DFT, which in a few left the potential's cell as it was.", "In our tests the cohesive energies of 22 transition metals missed by 0.4 eV per atom on average, and a compound carries its elements' errors in proportion.", "The states at the Fermi level are averaged over about 0.1 eV.", "A label such as Al1 counts that element's sites, in the structure's order.", "The formation energy is relative to hcp Y (ferromagnetic in r²SCAN, unlike the real metal; the moments lower that metal by about 40 meV per Y atom), fcc Pd (ferromagnetic in r²SCAN, unlike the real metal; the moments lower that metal by about 10 meV per Pd atom) and fcc Al.", "Our list of phases has no other structure of this formula, so none was compared."], "structure": {"cell": {"a": 3.995, "b": 7.294, "c": 9.734}, "sites": [["Y", "2a", 0, 0, 0], ["Pd", "4j", 0.5, 0, 0.2508], ["Al", "2d", 0.5, 0, 0.5], ["Al", "8l", 0, 0.1886, 0.3517]], "relaxed_in": "r²SCAN", "before_relaxation": {"source": "a calculated one from the Alexandria database", "space_group": "Immm", "cell": {"a": 3.987, "b": 7.343, "c": 9.841}, "sites": [["Y", "2a", 0, 0, 0], ["Pd", "4j", 0.5, 0, 0.2505], ["Al", "2d", 0.5, 0, 0.5], ["Al", "8l", 0, 0.1897, 0.3538]]}}, "values": {"formation_energy_eV_per_atom": -0.713, "energy_above_hull_meV_per_atom": 58, "cohesive_energy_eV_per_atom": 4.5, "band_gap_eV": 0.0, "states_at_fermi_level_per_eV_per_atom": 0.25, "unenhanced_sommerfeld_coefficient_mJ_per_K2_per_mol_of_atoms": 0.6, "density_g_per_cm3": 5.11, "volume_Å3_per_atom": 17.72, "magnetic_order": "none", "dimensions_of_bonding": 3, "is_polar": false, "nearest_neighbours_Å": {"Pd–Al": 2.43, "Y–Pd": 3.15}, "neighbours": {"Y": "4 Pd at 3.15 Å and 14 Al (8 at 3.35, 2 at 3.65 and 4 at 3.69 Å)", "Pd": "7 Al (1 at 2.43, 2 at 2.48 and 4 at 2.62 Å) and 2 Y at 3.15 Å", "Al1": "2 Pd at 2.43 Å (180° apart), 8 Al at 2.82 Å and 2 Y at 3.65 Å", "Al2": "3 Pd (1 at 2.48 and 2 at 2.62 Å), 6 Al at 2.75 to 2.95 Å and 2 Y at 3.35 Å"}, "shortest_distances_of_other_pairs_Å": {"Y–Y": 3.99, "Pd–Pd": 3.99}, "lowest_mixture_of_other_formulas": [{"formula": "Y4Pd9Al24", "space_group": "P-1", "share_of_atoms": 0.804, "formation_energy_eV_per_atom": -0.752, "structure_is_by_analogy": true}, {"formula": "YPd2Al3", "space_group": "P6/mmm", "share_of_atoms": 0.13, "formation_energy_eV_per_atom": -0.902, "structure_is_by_analogy": true}, {"formula": "Y3Pd2Al7", "space_group": "R-3m", "share_of_atoms": 0.065, "formation_energy_eV_per_atom": -0.747, "structure_is_from": "Alexandria"}], "energy_above_that_mixture_meV_per_atom": 58}, "notes_on_the_results": {"notes": ["No lower state came from starting with parallel spins."]}, "run_times": {"relaxation_and_ground_state": ["The learned potential PET-MAD, first guess at the structure, which DFT may not use (8 atoms): 17 s on 4 vCPUs (AMD EPYC).", "r²SCAN single point, 5 runs (8 atoms): from 8 s (288 k-points, light settings) to 13 s (288 k-points, spin-polarised, light settings) on 4 vCPUs (AMD EPYC), summing to 56 s.", "r²SCAN relaxation (8 atoms, 288 k-points, 6 steps): 9 s on 16 vCPUs (AMD EPYC).", "r²SCAN single point with band energies (8 atoms, 320 k-points, bands at 286 k-points): 7 s on 16 vCPUs (AMD EPYC).", "Together these used 9.1 vCPU-minutes."]}}